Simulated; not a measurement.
{"series": "XPS shifts: perfect cells of amorphous In–Ga–Zn oxides in which Zn is 1/3 of the cations", "what_changes": "how much of the rest is Ga, in place of In, and the rate of cooling where the members' names differ in it", "about": "These values are gathered from the members' own records, and the series may have further members that aren't given here. A pair of members is compared in the methods that have both. The methods disagree on it if two put it in opposite orders, each by more than any stated margin, and it's otherwise too close to tell if one is within that margin. Signs are counted likewise. A percentage is null where the mean size is within the margin. Agreement between methods doesn't show that they're right.", "quantities": [{"quantity": "the standard deviation over a film of the In 3d shift of an atom drawn at random, with the hole, in eV", "methods_and_checks": ["Plane-wave PAW DFT in VASP 6.6.1, with the potentials In_d, Ga_d_GW, Zn, O and H, at 450 eV, in a periodic amorphous cell of about 72 metal atoms, made self-consistent at the one k-point (¼, ¼, ¼). Each run begins with a rough one in PBEsol, which in a charged cell gives a BRMIX warning, as it starts from neutral atoms. Every run is a single point at a structure that r²SCAN relaxed in our DFT code, in a cell that a learned potential had quenched. r²SCAN and LAK are meta-GGAs, and HSE06 is a screened hybrid. A shift is a core electron's binding energy, as XPS sees it, less its element's mean in the perfect cell. An initial-state shift has no hole, and is that of the depth of r²SCAN's 1s level, for the metals too. A shift with the hole comes from the cost in total energy of taking an electron from one atom's O 1s, In 3d, Ga 2p or Zn 2p shell and out of the cell, while the valence electrons relax, without spin, and the atoms and the other core electrons are held. That cost less the 1s level's depth is set against its mean over eight O, or two atoms of that metal, drawn at random from the perfect cell, and the difference is added to the initial-state shift. So a cell's drawn atoms of one element have the same mean shift in every method, and the methods' agreement on the metals is partly by construction. The crystals were relaxed in r²SCAN in VASP, and then run likewise. In, Ga and Zn count as bonded to O within 2.65, 2.35 and 2.5 Å, and to H within 2.45, 2.2 and 2.25, and H to O within 1.3. An initial-state shift can have the wrong sign beside a defect: in our first 450 or so defects, r²SCAN's hole added 0.4 to 1.0 eV at a hydroxyl, and took 0.3 to 1.0 eV from a metal with trapped electrons, 0.2 ± 0.1 from a hydride's metal and 0.1 ± 0.2 from an O beside a vacancy. Beside a charged defect that was alone, with no free carriers, the shifts would be roughly 0.2 eV higher for each positive charge and lower for each negative one, which can be 100% of them, and that isn't added. The few drawn atoms leave the zero of the shifts with a hole unsure by about 0.04 eV, or 8% of a shift of 0.5 eV. In five defects' cells, a cutoff of 600 eV or four k-points moved r²SCAN's shifts by at most 0.01 eV, or 2% of their mean size. Between gases, such shifts were within about 5% of those of PySCF with all electrons, though each metal had only two or three gases. No larger cell was tried, and no second code has repeated a film. Against hydroxyls' measured O 1s shifts in eight crystalline hydroxides and oxyhydroxides, r²SCAN's were 14% (0.16 eV) off on average, mostly too small, which passes our bar of 25%. LAK's and HSE06's were 12% off. In amorphous InGaZnO₄, ZnGa₂O₄ and ZnAl₂O₄, seven separations of O 1s from a metal's line, less the same in that metal's own oxide, were 92% (0.23 eV) off in r²SCAN, which misses that bar, though the sources themselves scatter by 0.1 to 0.3 eV. The shifts of metal–metal bonds in GaSe and InSe had the right sign and were 33% too small, but are too few for a test. No shift at a vacancy or a hydride was checked. The methods share their atoms, so they can agree on a difference that is only the sample's scatter."], "members": [{"member": "In:Ga:Zn = 2:0:1, cooled at 30 K/ps", "note": "Over 16 values, with a standard error of about 0.05.", "r²SCAN": 0.27, "LAK": 0.27, "HSE06": 0.28}, {"member": "In:Ga:Zn = 5:1:3, cooled at 10 K/ps", "note": "Over 12 values, with a standard error of about 0.04.", "r²SCAN": 0.21, "LAK": 0.22, "HSE06": 0.22}, {"member": "In:Ga:Zn = 3:1:2, cooled at 10 K/ps", "note": "Over 14 values, with a standard error of about 0.04.", "r²SCAN": 0.21, "LAK": 0.22, "HSE06": 0.22}, {"member": "In:Ga:Zn = 4:2:3, cooled at 10 K/ps", "note": "Over 12 values, with a standard error of about 0.05.", "r²SCAN": 0.25, "LAK": 0.26, "HSE06": 0.26}, {"member": "In:Ga:Zn = 1:1:1, cooled at 10 K/ps", "note": "Over 16 values, with a standard error of about 0.05.", "r²SCAN": 0.29, "LAK": 0.31, "HSE06": 0.31}, {"member": "In:Ga:Zn = 1:3:2, cooled at 10 K/ps", "note": "Over 16 values, with a standard error of about 0.05.", "r²SCAN": 0.28, "LAK": 0.28, "HSE06": 0.29}], "agreement": {"margin": 0.08, "all methods": {"on_each_member's_sign": {"agree": 6, "disagree": 0}, "on_each_pair's_order": {"agree": 0, "disagree": 0, "too_close_to_tell": 15}}, "LAK against r²SCAN": {"on_each_member's_sign": {"agree": 6, "disagree": 0}, "on_each_pair's_order": {"agree": 0, "disagree": 0, "too_close_to_tell": 15}, "mean_difference": 0.00833, "mean_absolute_difference_as_percent_of_the_mean_size": 3.3, "mean_absolute_difference_in_changes_between_members_as_percent_of_their_mean_size": null}, "HSE06 against r²SCAN": {"on_each_member's_sign": {"agree": 6, "disagree": 0}, "on_each_pair's_order": {"agree": 0, "disagree": 0, "too_close_to_tell": 15}, "mean_difference": 0.0117, "mean_absolute_difference_as_percent_of_the_mean_size": 4.6, "mean_absolute_difference_in_changes_between_members_as_percent_of_their_mean_size": null}}}, {"quantity": "the standard deviation over a film of the O 1s shift of an atom drawn at random, with the hole, in eV", "methods_and_checks": ["Plane-wave PAW DFT in VASP 6.6.1, with the potentials In_d, Ga_d_GW, Zn, O and H, at 450 eV, in a periodic amorphous cell of about 72 metal atoms, made self-consistent at the one k-point (¼, ¼, ¼). Each run begins with a rough one in PBEsol, which in a charged cell gives a BRMIX warning, as it starts from neutral atoms. Every run is a single point at a structure that r²SCAN relaxed in our DFT code, in a cell that a learned potential had quenched. r²SCAN and LAK are meta-GGAs, and HSE06 is a screened hybrid. A shift is a core electron's binding energy, as XPS sees it, less its element's mean in the perfect cell. An initial-state shift has no hole, and is that of the depth of r²SCAN's 1s level, for the metals too. A shift with the hole comes from the cost in total energy of taking an electron from one atom's O 1s, In 3d, Ga 2p or Zn 2p shell and out of the cell, while the valence electrons relax, without spin, and the atoms and the other core electrons are held. That cost less the 1s level's depth is set against its mean over eight O, or two atoms of that metal, drawn at random from the perfect cell, and the difference is added to the initial-state shift. So a cell's drawn atoms of one element have the same mean shift in every method, and the methods' agreement on the metals is partly by construction. The crystals were relaxed in r²SCAN in VASP, and then run likewise. In, Ga and Zn count as bonded to O within 2.65, 2.35 and 2.5 Å, and to H within 2.45, 2.2 and 2.25, and H to O within 1.3. An initial-state shift can have the wrong sign beside a defect: in our first 450 or so defects, r²SCAN's hole added 0.4 to 1.0 eV at a hydroxyl, and took 0.3 to 1.0 eV from a metal with trapped electrons, 0.2 ± 0.1 from a hydride's metal and 0.1 ± 0.2 from an O beside a vacancy. Beside a charged defect that was alone, with no free carriers, the shifts would be roughly 0.2 eV higher for each positive charge and lower for each negative one, which can be 100% of them, and that isn't added. The few drawn atoms leave the zero of the shifts with a hole unsure by about 0.04 eV, or 8% of a shift of 0.5 eV. In five defects' cells, a cutoff of 600 eV or four k-points moved r²SCAN's shifts by at most 0.01 eV, or 2% of their mean size. Between gases, such shifts were within about 5% of those of PySCF with all electrons, though each metal had only two or three gases. No larger cell was tried, and no second code has repeated a film. Against hydroxyls' measured O 1s shifts in eight crystalline hydroxides and oxyhydroxides, r²SCAN's were 14% (0.16 eV) off on average, mostly too small, which passes our bar of 25%. LAK's and HSE06's were 12% off. In amorphous InGaZnO₄, ZnGa₂O₄ and ZnAl₂O₄, seven separations of O 1s from a metal's line, less the same in that metal's own oxide, were 92% (0.23 eV) off in r²SCAN, which misses that bar, though the sources themselves scatter by 0.1 to 0.3 eV. The shifts of metal–metal bonds in GaSe and InSe had the right sign and were 33% too small, but are too few for a test. No shift at a vacancy or a hydride was checked. The methods share their atoms, so they can agree on a difference that is only the sample's scatter."], "members": [{"member": "In:Ga:Zn = 2:0:1, cooled at 30 K/ps", "note": "Over 64 values, with a standard error of about 0.03.", "r²SCAN": 0.31, "LAK": 0.32, "HSE06": 0.32}, {"member": "In:Ga:Zn = 5:1:3, cooled at 10 K/ps", "note": "Over 48 values, with a standard error of about 0.04.", "r²SCAN": 0.35, "LAK": 0.36, "HSE06": 0.36}, {"member": "In:Ga:Zn = 3:1:2, cooled at 10 K/ps", "note": "Over 56 values, with a standard error of about 0.04.", "r²SCAN": 0.37, "LAK": 0.37, "HSE06": 0.38}, {"member": "In:Ga:Zn = 4:2:3, cooled at 10 K/ps", "note": "Over 48 values, with a standard error of about 0.04.", "r²SCAN": 0.35, "LAK": 0.36, "HSE06": 0.36}, {"member": "In:Ga:Zn = 1:1:1, cooled at 10 K/ps", "note": "Over 64 values, with a standard error of about 0.04.", "r²SCAN": 0.45, "LAK": 0.46, "HSE06": 0.47}, {"member": "In:Ga:Zn = 1:3:2, cooled at 10 K/ps", "note": "Over 64 values, with a standard error of about 0.04.", "r²SCAN": 0.39, "LAK": 0.4, "HSE06": 0.41}, {"member": "In:Ga:Zn = 0:2:1, cooled at 10 K/ps", "note": "Over 64 values, with a standard error of about 0.04.", "r²SCAN": 0.45, "LAK": 0.46, "HSE06": 0.47}], "agreement": {"margin": 0.06, "all methods": {"on_each_member's_sign": {"agree": 7, "disagree": 0}, "on_each_pair's_order": {"agree": 9, "disagree": 0, "too_close_to_tell": 12}}, "LAK against r²SCAN": {"on_each_member's_sign": {"agree": 7, "disagree": 0}, "on_each_pair's_order": {"agree": 9, "disagree": 0, "too_close_to_tell": 12}, "mean_difference": 0.00857, "mean_absolute_difference_as_percent_of_the_mean_size": 2.2, "mean_absolute_difference_in_changes_between_members_as_percent_of_their_mean_size": 4.5}, "HSE06 against r²SCAN": {"on_each_member's_sign": {"agree": 7, "disagree": 0}, "on_each_pair's_order": {"agree": 9, "disagree": 0, "too_close_to_tell": 12}, "mean_difference": 0.0143, "mean_absolute_difference_as_percent_of_the_mean_size": 3.7, "mean_absolute_difference_in_changes_between_members_as_percent_of_their_mean_size": 9.1}}}, {"quantity": "the standard deviation over a film of the Zn 2p shift of an atom drawn at random, with the hole, in eV", "methods_and_checks": ["Plane-wave PAW DFT in VASP 6.6.1, with the potentials In_d, Ga_d_GW, Zn, O and H, at 450 eV, in a periodic amorphous cell of about 72 metal atoms, made self-consistent at the one k-point (¼, ¼, ¼). Each run begins with a rough one in PBEsol, which in a charged cell gives a BRMIX warning, as it starts from neutral atoms. Every run is a single point at a structure that r²SCAN relaxed in our DFT code, in a cell that a learned potential had quenched. r²SCAN and LAK are meta-GGAs, and HSE06 is a screened hybrid. A shift is a core electron's binding energy, as XPS sees it, less its element's mean in the perfect cell. An initial-state shift has no hole, and is that of the depth of r²SCAN's 1s level, for the metals too. A shift with the hole comes from the cost in total energy of taking an electron from one atom's O 1s, In 3d, Ga 2p or Zn 2p shell and out of the cell, while the valence electrons relax, without spin, and the atoms and the other core electrons are held. That cost less the 1s level's depth is set against its mean over eight O, or two atoms of that metal, drawn at random from the perfect cell, and the difference is added to the initial-state shift. So a cell's drawn atoms of one element have the same mean shift in every method, and the methods' agreement on the metals is partly by construction. The crystals were relaxed in r²SCAN in VASP, and then run likewise. In, Ga and Zn count as bonded to O within 2.65, 2.35 and 2.5 Å, and to H within 2.45, 2.2 and 2.25, and H to O within 1.3. An initial-state shift can have the wrong sign beside a defect: in our first 450 or so defects, r²SCAN's hole added 0.4 to 1.0 eV at a hydroxyl, and took 0.3 to 1.0 eV from a metal with trapped electrons, 0.2 ± 0.1 from a hydride's metal and 0.1 ± 0.2 from an O beside a vacancy. Beside a charged defect that was alone, with no free carriers, the shifts would be roughly 0.2 eV higher for each positive charge and lower for each negative one, which can be 100% of them, and that isn't added. The few drawn atoms leave the zero of the shifts with a hole unsure by about 0.04 eV, or 8% of a shift of 0.5 eV. In five defects' cells, a cutoff of 600 eV or four k-points moved r²SCAN's shifts by at most 0.01 eV, or 2% of their mean size. Between gases, such shifts were within about 5% of those of PySCF with all electrons, though each metal had only two or three gases. No larger cell was tried, and no second code has repeated a film. Against hydroxyls' measured O 1s shifts in eight crystalline hydroxides and oxyhydroxides, r²SCAN's were 14% (0.16 eV) off on average, mostly too small, which passes our bar of 25%. LAK's and HSE06's were 12% off. In amorphous InGaZnO₄, ZnGa₂O₄ and ZnAl₂O₄, seven separations of O 1s from a metal's line, less the same in that metal's own oxide, were 92% (0.23 eV) off in r²SCAN, which misses that bar, though the sources themselves scatter by 0.1 to 0.3 eV. The shifts of metal–metal bonds in GaSe and InSe had the right sign and were 33% too small, but are too few for a test. No shift at a vacancy or a hydride was checked. The methods share their atoms, so they can agree on a difference that is only the sample's scatter."], "members": [{"member": "In:Ga:Zn = 2:0:1, cooled at 30 K/ps", "note": "Over 16 values, with a standard error of about 0.05.", "r²SCAN": 0.29, "LAK": 0.3, "HSE06": 0.3}, {"member": "In:Ga:Zn = 5:1:3, cooled at 10 K/ps", "note": "Over 12 values, with a standard error of about 0.05.", "r²SCAN": 0.25, "LAK": 0.25, "HSE06": 0.26}, {"member": "In:Ga:Zn = 3:1:2, cooled at 10 K/ps", "note": "Over 14 values, with a standard error of about 0.04.", "r²SCAN": 0.19, "LAK": 0.19, "HSE06": 0.2}, {"member": "In:Ga:Zn = 4:2:3, cooled at 10 K/ps", "note": "Over 12 values, with a standard error of about 0.08.", "r²SCAN": 0.37, "LAK": 0.37, "HSE06": 0.38}, {"member": "In:Ga:Zn = 1:1:1, cooled at 10 K/ps", "note": "Over 16 values, with a standard error of about 0.06.", "r²SCAN": 0.32, "LAK": 0.34, "HSE06": 0.33}, {"member": "In:Ga:Zn = 1:3:2, cooled at 10 K/ps", "note": "Over 16 values, with a standard error of about 0.04.", "r²SCAN": 0.22, "LAK": 0.22, "HSE06": 0.23}, {"member": "In:Ga:Zn = 0:2:1, cooled at 10 K/ps", "note": "Over 16 values, with a standard error of about 0.04.", "r²SCAN": 0.21, "LAK": 0.21, "HSE06": 0.21}], "agreement": {"margin": 0.11, "all methods": {"on_each_member's_sign": {"agree": 7, "disagree": 0}, "on_each_pair's_order": {"agree": 5, "disagree": 0, "too_close_to_tell": 16}}, "LAK against r²SCAN": {"on_each_member's_sign": {"agree": 7, "disagree": 0}, "on_each_pair's_order": {"agree": 5, "disagree": 0, "too_close_to_tell": 16}, "mean_difference": 0.00429, "mean_absolute_difference_as_percent_of_the_mean_size": 1.6, "mean_absolute_difference_in_changes_between_members_as_percent_of_their_mean_size": null}, "HSE06 against r²SCAN": {"on_each_member's_sign": {"agree": 7, "disagree": 0}, "on_each_pair's_order": {"agree": 5, "disagree": 0, "too_close_to_tell": 16}, "mean_difference": 0.00857, "mean_absolute_difference_as_percent_of_the_mean_size": 3.2, "mean_absolute_difference_in_changes_between_members_as_percent_of_their_mean_size": null}}}, {"quantity": "the mean over a film of the binding energy of O 1s less In 3d's, less the same in crystalline In₂O₃, in eV", "methods_and_checks": ["Plane-wave PAW DFT in VASP 6.6.1, with the potentials In_d, Ga_d_GW, Zn, O and H, at 450 eV, in a periodic amorphous cell of about 72 metal atoms, made self-consistent at the one k-point (¼, ¼, ¼). Each run begins with a rough one in PBEsol, which in a charged cell gives a BRMIX warning, as it starts from neutral atoms. Every run is a single point at a structure that r²SCAN relaxed in our DFT code, in a cell that a learned potential had quenched. r²SCAN and LAK are meta-GGAs, and HSE06 is a screened hybrid. A shift is a core electron's binding energy, as XPS sees it, less its element's mean in the perfect cell. An initial-state shift has no hole, and is that of the depth of r²SCAN's 1s level, for the metals too. A shift with the hole comes from the cost in total energy of taking an electron from one atom's O 1s, In 3d, Ga 2p or Zn 2p shell and out of the cell, while the valence electrons relax, without spin, and the atoms and the other core electrons are held. That cost less the 1s level's depth is set against its mean over eight O, or two atoms of that metal, drawn at random from the perfect cell, and the difference is added to the initial-state shift. So a cell's drawn atoms of one element have the same mean shift in every method, and the methods' agreement on the metals is partly by construction. The crystals were relaxed in r²SCAN in VASP, and then run likewise. In, Ga and Zn count as bonded to O within 2.65, 2.35 and 2.5 Å, and to H within 2.45, 2.2 and 2.25, and H to O within 1.3. An initial-state shift can have the wrong sign beside a defect: in our first 450 or so defects, r²SCAN's hole added 0.4 to 1.0 eV at a hydroxyl, and took 0.3 to 1.0 eV from a metal with trapped electrons, 0.2 ± 0.1 from a hydride's metal and 0.1 ± 0.2 from an O beside a vacancy. Beside a charged defect that was alone, with no free carriers, the shifts would be roughly 0.2 eV higher for each positive charge and lower for each negative one, which can be 100% of them, and that isn't added. The few drawn atoms leave the zero of the shifts with a hole unsure by about 0.04 eV, or 8% of a shift of 0.5 eV. In five defects' cells, a cutoff of 600 eV or four k-points moved r²SCAN's shifts by at most 0.01 eV, or 2% of their mean size. Between gases, such shifts were within about 5% of those of PySCF with all electrons, though each metal had only two or three gases. No larger cell was tried, and no second code has repeated a film. Against hydroxyls' measured O 1s shifts in eight crystalline hydroxides and oxyhydroxides, r²SCAN's were 14% (0.16 eV) off on average, mostly too small, which passes our bar of 25%. LAK's and HSE06's were 12% off. In amorphous InGaZnO₄, ZnGa₂O₄ and ZnAl₂O₄, seven separations of O 1s from a metal's line, less the same in that metal's own oxide, were 92% (0.23 eV) off in r²SCAN, which misses that bar, though the sources themselves scatter by 0.1 to 0.3 eV. The shifts of metal–metal bonds in GaSe and InSe had the right sign and were 33% too small, but are too few for a test. No shift at a vacancy or a hydride was checked. The methods share their atoms, so they can agree on a difference that is only the sample's scatter."], "members": [{"member": "In:Ga:Zn = 2:0:1, cooled at 30 K/ps", "note": "Over 8 values, with a standard error of about 0.01.", "r²SCAN": -0.12, "LAK": -0.13, "HSE06": -0.13}, {"member": "In:Ga:Zn = 5:1:3, cooled at 10 K/ps", "note": "Over 6 values, with a standard error of about 0.02.", "r²SCAN": 0.01, "LAK": 0.0, "HSE06": -0.02}, {"member": "In:Ga:Zn = 3:1:2, cooled at 10 K/ps", "note": "Over 7 values, with a standard error of about 0.02.", "r²SCAN": 0.02, "LAK": 0.02, "HSE06": -0.01}, {"member": "In:Ga:Zn = 4:2:3, cooled at 10 K/ps", "note": "Over 6 values, with a standard error of about 0.03.", "r²SCAN": 0.09, "LAK": 0.08, "HSE06": 0.07}, {"member": "In:Ga:Zn = 1:1:1, cooled at 10 K/ps", "note": "Over 8 values, with a standard error of about 0.03.", "r²SCAN": 0.14, "LAK": 0.14, "HSE06": 0.11}, {"member": "In:Ga:Zn = 1:3:2, cooled at 10 K/ps", "note": "Over 8 values, with a standard error of about 0.04.", "r²SCAN": 0.26, "LAK": 0.27, "HSE06": 0.23}], "agreement": {"margin": 0.06, "all methods": {"on_each_member's_sign": {"agree": 4, "disagree": 0, "too_close_to_tell": 2}, "on_each_pair's_order": {"agree": 12, "disagree": 0, "too_close_to_tell": 3}}, "LAK against r²SCAN": {"on_each_member's_sign": {"agree": 4, "disagree": 0, "too_close_to_tell": 2}, "on_each_pair's_order": {"agree": 12, "disagree": 0, "too_close_to_tell": 3}, "mean_difference": -0.00333, "mean_absolute_difference_as_percent_of_the_mean_size": 6.3, "mean_absolute_difference_in_changes_between_members_as_percent_of_their_mean_size": 5.9}, "HSE06 against r²SCAN": {"on_each_member's_sign": {"agree": 4, "disagree": 0, "too_close_to_tell": 2}, "on_each_pair's_order": {"agree": 13, "disagree": 0, "too_close_to_tell": 2}, "mean_difference": -0.025, "mean_absolute_difference_as_percent_of_the_mean_size": 23.4, "mean_absolute_difference_in_changes_between_members_as_percent_of_their_mean_size": 5.5}}}, {"quantity": "the mean over a film of the binding energy of O 1s less Zn 2p's, less the same in crystalline ZnO, in eV", "methods_and_checks": ["Plane-wave PAW DFT in VASP 6.6.1, with the potentials In_d, Ga_d_GW, Zn, O and H, at 450 eV, in a periodic amorphous cell of about 72 metal atoms, made self-consistent at the one k-point (¼, ¼, ¼). Each run begins with a rough one in PBEsol, which in a charged cell gives a BRMIX warning, as it starts from neutral atoms. Every run is a single point at a structure that r²SCAN relaxed in our DFT code, in a cell that a learned potential had quenched. r²SCAN and LAK are meta-GGAs, and HSE06 is a screened hybrid. A shift is a core electron's binding energy, as XPS sees it, less its element's mean in the perfect cell. An initial-state shift has no hole, and is that of the depth of r²SCAN's 1s level, for the metals too. A shift with the hole comes from the cost in total energy of taking an electron from one atom's O 1s, In 3d, Ga 2p or Zn 2p shell and out of the cell, while the valence electrons relax, without spin, and the atoms and the other core electrons are held. That cost less the 1s level's depth is set against its mean over eight O, or two atoms of that metal, drawn at random from the perfect cell, and the difference is added to the initial-state shift. So a cell's drawn atoms of one element have the same mean shift in every method, and the methods' agreement on the metals is partly by construction. The crystals were relaxed in r²SCAN in VASP, and then run likewise. In, Ga and Zn count as bonded to O within 2.65, 2.35 and 2.5 Å, and to H within 2.45, 2.2 and 2.25, and H to O within 1.3. An initial-state shift can have the wrong sign beside a defect: in our first 450 or so defects, r²SCAN's hole added 0.4 to 1.0 eV at a hydroxyl, and took 0.3 to 1.0 eV from a metal with trapped electrons, 0.2 ± 0.1 from a hydride's metal and 0.1 ± 0.2 from an O beside a vacancy. Beside a charged defect that was alone, with no free carriers, the shifts would be roughly 0.2 eV higher for each positive charge and lower for each negative one, which can be 100% of them, and that isn't added. The few drawn atoms leave the zero of the shifts with a hole unsure by about 0.04 eV, or 8% of a shift of 0.5 eV. In five defects' cells, a cutoff of 600 eV or four k-points moved r²SCAN's shifts by at most 0.01 eV, or 2% of their mean size. Between gases, such shifts were within about 5% of those of PySCF with all electrons, though each metal had only two or three gases. No larger cell was tried, and no second code has repeated a film. Against hydroxyls' measured O 1s shifts in eight crystalline hydroxides and oxyhydroxides, r²SCAN's were 14% (0.16 eV) off on average, mostly too small, which passes our bar of 25%. LAK's and HSE06's were 12% off. In amorphous InGaZnO₄, ZnGa₂O₄ and ZnAl₂O₄, seven separations of O 1s from a metal's line, less the same in that metal's own oxide, were 92% (0.23 eV) off in r²SCAN, which misses that bar, though the sources themselves scatter by 0.1 to 0.3 eV. The shifts of metal–metal bonds in GaSe and InSe had the right sign and were 33% too small, but are too few for a test. No shift at a vacancy or a hydride was checked. The methods share their atoms, so they can agree on a difference that is only the sample's scatter."], "members": [{"member": "In:Ga:Zn = 2:0:1, cooled at 30 K/ps", "note": "Over 8 values, with a standard error of about 0.03.", "r²SCAN": -0.53, "LAK": -0.51, "HSE06": -0.47}, {"member": "In:Ga:Zn = 5:1:3, cooled at 10 K/ps", "note": "Over 6 values, with a standard error of about 0.04.", "r²SCAN": -0.47, "LAK": -0.46, "HSE06": -0.44}, {"member": "In:Ga:Zn = 3:1:2, cooled at 10 K/ps", "note": "Over 7 values, with a standard error of about 0.02.", "r²SCAN": -0.41, "LAK": -0.38, "HSE06": -0.36}, {"member": "In:Ga:Zn = 4:2:3, cooled at 10 K/ps", "note": "Over 6 values, with a standard error of about 0.03.", "r²SCAN": -0.31, "LAK": -0.29, "HSE06": -0.28}, {"member": "In:Ga:Zn = 1:1:1, cooled at 10 K/ps", "note": "Over 8 values, with a standard error of about 0.04.", "r²SCAN": -0.35, "LAK": -0.33, "HSE06": -0.31}, {"member": "In:Ga:Zn = 1:3:2, cooled at 10 K/ps", "note": "Over 8 values, with a standard error of about 0.02.", "r²SCAN": -0.24, "LAK": -0.23, "HSE06": -0.21}, {"member": "In:Ga:Zn = 0:2:1, cooled at 10 K/ps", "note": "Over 8 values, with a standard error of about 0.03.", "r²SCAN": -0.05, "LAK": -0.02, "HSE06": -0.02}], "agreement": {"margin": 0.05, "all methods": {"on_each_member's_sign": {"agree": 6, "disagree": 0, "too_close_to_tell": 1}, "on_each_pair's_order": {"agree": 18, "disagree": 0, "too_close_to_tell": 3}}, "LAK against r²SCAN": {"on_each_member's_sign": {"agree": 6, "disagree": 0, "too_close_to_tell": 1}, "on_each_pair's_order": {"agree": 18, "disagree": 0, "too_close_to_tell": 3}, "mean_difference": 0.02, "mean_absolute_difference_as_percent_of_the_mean_size": 5.9, "mean_absolute_difference_in_changes_between_members_as_percent_of_their_mean_size": 5.0}, "HSE06 against r²SCAN": {"on_each_member's_sign": {"agree": 6, "disagree": 0, "too_close_to_tell": 1}, "on_each_pair's_order": {"agree": 18, "disagree": 0, "too_close_to_tell": 3}, "mean_difference": 0.0386, "mean_absolute_difference_as_percent_of_the_mean_size": 11.4, "mean_absolute_difference_in_changes_between_members_as_percent_of_their_mean_size": 7.0}}}, {"quantity": "the standard deviation over a film of the Ga 2p shift of an atom drawn at random, with the hole, in eV", "methods_and_checks": ["Plane-wave PAW DFT in VASP 6.6.1, with the potentials In_d, Ga_d_GW, Zn, O and H, at 450 eV, in a periodic amorphous cell of about 72 metal atoms, made self-consistent at the one k-point (¼, ¼, ¼). Each run begins with a rough one in PBEsol, which in a charged cell gives a BRMIX warning, as it starts from neutral atoms. Every run is a single point at a structure that r²SCAN relaxed in our DFT code, in a cell that a learned potential had quenched. r²SCAN and LAK are meta-GGAs, and HSE06 is a screened hybrid. A shift is a core electron's binding energy, as XPS sees it, less its element's mean in the perfect cell. An initial-state shift has no hole, and is that of the depth of r²SCAN's 1s level, for the metals too. A shift with the hole comes from the cost in total energy of taking an electron from one atom's O 1s, In 3d, Ga 2p or Zn 2p shell and out of the cell, while the valence electrons relax, without spin, and the atoms and the other core electrons are held. That cost less the 1s level's depth is set against its mean over eight O, or two atoms of that metal, drawn at random from the perfect cell, and the difference is added to the initial-state shift. So a cell's drawn atoms of one element have the same mean shift in every method, and the methods' agreement on the metals is partly by construction. The crystals were relaxed in r²SCAN in VASP, and then run likewise. In, Ga and Zn count as bonded to O within 2.65, 2.35 and 2.5 Å, and to H within 2.45, 2.2 and 2.25, and H to O within 1.3. An initial-state shift can have the wrong sign beside a defect: in our first 450 or so defects, r²SCAN's hole added 0.4 to 1.0 eV at a hydroxyl, and took 0.3 to 1.0 eV from a metal with trapped electrons, 0.2 ± 0.1 from a hydride's metal and 0.1 ± 0.2 from an O beside a vacancy. Beside a charged defect that was alone, with no free carriers, the shifts would be roughly 0.2 eV higher for each positive charge and lower for each negative one, which can be 100% of them, and that isn't added. The few drawn atoms leave the zero of the shifts with a hole unsure by about 0.04 eV, or 8% of a shift of 0.5 eV. In five defects' cells, a cutoff of 600 eV or four k-points moved r²SCAN's shifts by at most 0.01 eV, or 2% of their mean size. Between gases, such shifts were within about 5% of those of PySCF with all electrons, though each metal had only two or three gases. No larger cell was tried, and no second code has repeated a film. Against hydroxyls' measured O 1s shifts in eight crystalline hydroxides and oxyhydroxides, r²SCAN's were 14% (0.16 eV) off on average, mostly too small, which passes our bar of 25%. LAK's and HSE06's were 12% off. In amorphous InGaZnO₄, ZnGa₂O₄ and ZnAl₂O₄, seven separations of O 1s from a metal's line, less the same in that metal's own oxide, were 92% (0.23 eV) off in r²SCAN, which misses that bar, though the sources themselves scatter by 0.1 to 0.3 eV. The shifts of metal–metal bonds in GaSe and InSe had the right sign and were 33% too small, but are too few for a test. No shift at a vacancy or a hydride was checked. The methods share their atoms, so they can agree on a difference that is only the sample's scatter."], "members": [{"member": "In:Ga:Zn = 5:1:3, cooled at 10 K/ps", "note": "Over 12 values, with a standard error of about 0.05.", "r²SCAN": 0.25, "LAK": 0.26, "HSE06": 0.26}, {"member": "In:Ga:Zn = 3:1:2, cooled at 10 K/ps", "note": "Over 14 values, with a standard error of about 0.03.", "r²SCAN": 0.17, "LAK": 0.17, "HSE06": 0.18}, {"member": "In:Ga:Zn = 4:2:3, cooled at 10 K/ps", "note": "Over 12 values, with a standard error of about 0.05.", "r²SCAN": 0.26, "LAK": 0.27, "HSE06": 0.26}, {"member": "In:Ga:Zn = 1:1:1, cooled at 10 K/ps", "note": "Over 16 values, with a standard error of about 0.05.", "r²SCAN": 0.25, "LAK": 0.26, "HSE06": 0.26}, {"member": "In:Ga:Zn = 1:3:2, cooled at 10 K/ps", "note": "Over 16 values, with a standard error of about 0.04.", "r²SCAN": 0.21, "LAK": 0.22, "HSE06": 0.22}, {"member": "In:Ga:Zn = 0:2:1, cooled at 10 K/ps", "note": "Over 16 values, with a standard error of about 0.04.", "r²SCAN": 0.22, "LAK": 0.22, "HSE06": 0.23}], "agreement": {"margin": 0.08, "all methods": {"on_each_member's_sign": {"agree": 6, "disagree": 0}, "on_each_pair's_order": {"agree": 0, "disagree": 0, "too_close_to_tell": 15}}, "LAK against r²SCAN": {"on_each_member's_sign": {"agree": 6, "disagree": 0}, "on_each_pair's_order": {"agree": 1, "disagree": 0, "too_close_to_tell": 14}, "mean_difference": 0.00667, "mean_absolute_difference_as_percent_of_the_mean_size": 2.9, "mean_absolute_difference_in_changes_between_members_as_percent_of_their_mean_size": null}, "HSE06 against r²SCAN": {"on_each_member's_sign": {"agree": 6, "disagree": 0}, "on_each_pair's_order": {"agree": 0, "disagree": 0, "too_close_to_tell": 15}, "mean_difference": 0.00833, "mean_absolute_difference_as_percent_of_the_mean_size": 3.7, "mean_absolute_difference_in_changes_between_members_as_percent_of_their_mean_size": null}}}, {"quantity": "the mean over a film of the binding energy of O 1s less Ga 2p's, less the same in crystalline β-Ga₂O₃, in eV", "methods_and_checks": ["Plane-wave PAW DFT in VASP 6.6.1, with the potentials In_d, Ga_d_GW, Zn, O and H, at 450 eV, in a periodic amorphous cell of about 72 metal atoms, made self-consistent at the one k-point (¼, ¼, ¼). Each run begins with a rough one in PBEsol, which in a charged cell gives a BRMIX warning, as it starts from neutral atoms. Every run is a single point at a structure that r²SCAN relaxed in our DFT code, in a cell that a learned potential had quenched. r²SCAN and LAK are meta-GGAs, and HSE06 is a screened hybrid. A shift is a core electron's binding energy, as XPS sees it, less its element's mean in the perfect cell. An initial-state shift has no hole, and is that of the depth of r²SCAN's 1s level, for the metals too. A shift with the hole comes from the cost in total energy of taking an electron from one atom's O 1s, In 3d, Ga 2p or Zn 2p shell and out of the cell, while the valence electrons relax, without spin, and the atoms and the other core electrons are held. That cost less the 1s level's depth is set against its mean over eight O, or two atoms of that metal, drawn at random from the perfect cell, and the difference is added to the initial-state shift. So a cell's drawn atoms of one element have the same mean shift in every method, and the methods' agreement on the metals is partly by construction. The crystals were relaxed in r²SCAN in VASP, and then run likewise. In, Ga and Zn count as bonded to O within 2.65, 2.35 and 2.5 Å, and to H within 2.45, 2.2 and 2.25, and H to O within 1.3. An initial-state shift can have the wrong sign beside a defect: in our first 450 or so defects, r²SCAN's hole added 0.4 to 1.0 eV at a hydroxyl, and took 0.3 to 1.0 eV from a metal with trapped electrons, 0.2 ± 0.1 from a hydride's metal and 0.1 ± 0.2 from an O beside a vacancy. Beside a charged defect that was alone, with no free carriers, the shifts would be roughly 0.2 eV higher for each positive charge and lower for each negative one, which can be 100% of them, and that isn't added. The few drawn atoms leave the zero of the shifts with a hole unsure by about 0.04 eV, or 8% of a shift of 0.5 eV. In five defects' cells, a cutoff of 600 eV or four k-points moved r²SCAN's shifts by at most 0.01 eV, or 2% of their mean size. Between gases, such shifts were within about 5% of those of PySCF with all electrons, though each metal had only two or three gases. No larger cell was tried, and no second code has repeated a film. Against hydroxyls' measured O 1s shifts in eight crystalline hydroxides and oxyhydroxides, r²SCAN's were 14% (0.16 eV) off on average, mostly too small, which passes our bar of 25%. LAK's and HSE06's were 12% off. In amorphous InGaZnO₄, ZnGa₂O₄ and ZnAl₂O₄, seven separations of O 1s from a metal's line, less the same in that metal's own oxide, were 92% (0.23 eV) off in r²SCAN, which misses that bar, though the sources themselves scatter by 0.1 to 0.3 eV. The shifts of metal–metal bonds in GaSe and InSe had the right sign and were 33% too small, but are too few for a test. No shift at a vacancy or a hydride was checked. The methods share their atoms, so they can agree on a difference that is only the sample's scatter."], "members": [{"member": "In:Ga:Zn = 5:1:3, cooled at 10 K/ps", "note": "Over 6 values, with a standard error of about 0.05.", "r²SCAN": -0.39, "LAK": -0.38, "HSE06": -0.39}, {"member": "In:Ga:Zn = 3:1:2, cooled at 10 K/ps", "note": "Over 7 values, with a standard error of about 0.03.", "r²SCAN": -0.39, "LAK": -0.38, "HSE06": -0.39}, {"member": "In:Ga:Zn = 4:2:3, cooled at 10 K/ps", "note": "Over 6 values, with a standard error of about 0.03.", "r²SCAN": -0.32, "LAK": -0.29, "HSE06": -0.32}, {"member": "In:Ga:Zn = 1:1:1, cooled at 10 K/ps", "note": "Over 8 values, with a standard error of about 0.03.", "r²SCAN": -0.25, "LAK": -0.24, "HSE06": -0.25}, {"member": "In:Ga:Zn = 1:3:2, cooled at 10 K/ps", "note": "Over 8 values, with a standard error of about 0.03.", "r²SCAN": -0.17, "LAK": -0.15, "HSE06": -0.18}, {"member": "In:Ga:Zn = 0:2:1, cooled at 10 K/ps", "note": "Over 8 values, with a standard error of about 0.01.", "r²SCAN": -0.09, "LAK": -0.06, "HSE06": -0.1}], "agreement": {"margin": 0.07, "all methods": {"on_each_member's_sign": {"agree": 5, "disagree": 0, "too_close_to_tell": 1}, "on_each_pair's_order": {"agree": 10, "disagree": 0, "too_close_to_tell": 5}}, "LAK against r²SCAN": {"on_each_member's_sign": {"agree": 5, "disagree": 0, "too_close_to_tell": 1}, "on_each_pair's_order": {"agree": 11, "disagree": 0, "too_close_to_tell": 4}, "mean_difference": 0.0183, "mean_absolute_difference_as_percent_of_the_mean_size": 6.8, "mean_absolute_difference_in_changes_between_members_as_percent_of_their_mean_size": 7.6}, "HSE06 against r²SCAN": {"on_each_member's_sign": {"agree": 6, "disagree": 0}, "on_each_pair's_order": {"agree": 10, "disagree": 0, "too_close_to_tell": 5}, "mean_difference": -0.00333, "mean_absolute_difference_as_percent_of_the_mean_size": 1.2, "mean_absolute_difference_in_changes_between_members_as_percent_of_their_mean_size": 3.6}}}]}